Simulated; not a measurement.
{"formula": "Cs2MgF4", "space_group": "I4/mmm", "property": "relaxed structure and formation energy", "method": {"name": "r²SCAN", "program": "dft", "known_error": "On oxides and halides in our tests, it missed measured formation enthalpies by 0.07 eV per atom and volumes by 1% on average. Its competing phases and elements may have used any of our builds. Put on one zero, their energies agreed within 0.13 meV per atom in nine of ten, but about one magnetic run in fifty ended in another state."}, "notes": ["A learned potential took the relaxation's first steps, and DFT finished it. No distortion of lower symmetry was looked for, except any that an order of spins or orbitals brings, so the crystal may be unstable against one.", "The hull is built from a list of measured and predicted phases of these elements, in the same method. Most of those were relaxed by a learned potential and then loosely by DFT, which in a few left the potential's cell as it was.", "A label such as F1 counts that element's sites, in the structure's order.", "The formation energy is relative to bcc Cs, hcp Mg and F₂ molecules.", "The gap of a halide in r²SCAN is typically 25 to 35% too narrow, by our tests."], "values": {"formation_energy_eV_per_atom": -3.339, "energy_above_hull_meV_per_atom": 3, "cohesive_energy_eV_per_atom": 4.28, "band_gap_eV": 7.31, "gap_is_direct": false, "least_direct_gap_eV": 7.48, "density_g_per_cm3": 4.72, "volume_Å3_per_atom": 18.39, "magnetic_order": "none", "dimensions_of_bonding": 3, "is_polar": false, "nearest_neighbours_Å": {"Mg–F": 1.97, "Cs–F": 2.97}, "neighbours": {"Cs": "9 F (4 at 2.97, 4 at 3.04 and 1 at 3.18 Å)", "Mg": "6 F (2 at 1.97 and 4 at 2.09 Å) [MgF₆ octahedron]", "F1": "2 Mg at 2.09 Å (180° apart) and 4 Cs at 3.04 Å", "F2": "1 Mg at 1.97 Å and 5 Cs (4 at 2.97 and 1 at 3.18 Å)"}, "shortest_distances_of_other_pairs_Å": {"Cs–Mg": 3.69}, "lowest_mixture_of_other_formulas": [{"formula": "Cs7Mg4F15", "space_group": "P2_1/c", "share_of_atoms": 0.929, "formation_energy_eV_per_atom": -3.38, "structure_is_by_analogy": true}, {"formula": "CsF", "space_group": "Fm-3m", "share_of_atoms": 0.071, "formation_energy_eV_per_atom": -2.856, "structure_is_from": "the Materials Project"}], "energy_above_that_mixture_meV_per_atom": 3}, "structure": {"cell": {"a": 4.182, "c": 14.724}, "sites": [["Cs", "4e", 0, 0, 0.3498], ["Mg", "2a", 0, 0, 0], ["F", "4c", 0, 0.5, 0], ["F", "4e", 0, 0, 0.1338]], "relaxed_in": "r²SCAN", "before_relaxation": {"source": "a calculated one, made by putting other elements into a structure from the Materials Project or the Crystallography Open Database and relaxing it with the learned potential PET-OMat", "space_group": "I4/mmm", "cell": {"a": 4.256, "c": 14.972}, "sites": [["Cs", "4e", 0, 0, 0.3513], ["Mg", "2a", 0, 0, 0], ["F", "4c", 0, 0.5, 0], ["F", "4e", 0, 0, 0.1338]]}}, "notes_on_the_results": {"notes": ["Through its 6 F, Mg shares corners with 4 Mg (Mg–F–Mg 180°). That count leaves out Cs.", "Learned potentials relaxed some other structures of this formula and put them higher, and DFT didn't calculate them. The nearest is in space group Pnma, and is estimated to lie about 70 meV per atom higher.", "The relaxed crystal is itself among the listed phases, one built by analogy with a form of Cs₂CaF₄.", "No moments survive from a start with parallel spins.", "The band gap is indirect, from the zone-boundary point k = (0.5, 0.5, 0) to Γ. The least direct gap lies at Γ. Here k is in the reciprocal axes of the conventional cell."]}, "run_times": {"relaxation_and_ground_state": ["The learned potential PET-MAD, first guess at the structure, which DFT may not use (7 atoms): 14 s on 4 vCPUs (Intel Xeon).", "r²SCAN single point, 2 runs (7 atoms): 6 s (64 k-points, spin-polarised) and 6 s (400 k-points) on 4 vCPUs (Intel Xeon).", "r²SCAN relaxation (7 atoms, 64 k-points, 3 steps): 5 s on 4 vCPUs (Intel Xeon 6975P-C).", "r²SCAN single point with band energies, 2 runs (7 atoms, 64 k-points): 4 s (bands at 54 k-points) and 5 s (bands at 10 k-points) on 4 vCPUs.", "Together these used 2.7 vCPU-minutes."]}}